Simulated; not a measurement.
{"formula": "TlPbI3", "space_group": "Cmcm", "property": "relaxed structure and ground state", "method": {"name": "r²SCAN", "program": "ABINIT 10.8.3", "in_general": "The crystal is relaxed with density functional theory in ABINIT, a plane-wave PAW code, using r²SCAN, a meta-GGA functional, with spin. DFT starts from a learned potential's guess (PET-MAD or PET-OMat) where that lies near the starting structure, and from the starting structure too where the guess goes far. A few collinear magnetic orders are tried wherever a moment survives, and the relaxation keeps the starting symmetry unless such an order lowers it. All this is at 0 K, for perfectly ordered crystals, without zero-point energy, spin–orbit coupling, a Hubbard U or long-range dispersion forces. ABINIT's PAW files are the JTH set, which was made with PBE.", "caveats": ["Spin–orbit coupling, which is left out, may narrow this gap. In our tests on 186 insulators with lead, pooled over methods from PBE and r²SCAN to hybrids and G₀W₀, it took 0.3 eV off the gap in the median, and up to 1.4."]}, "values": {"volume_Å3_per_atom": 42.26, "density_g_per_cm3": 6.23, "formation_energy_eV_per_atom": -0.777, "band_gap_eV": 2.52, "least_direct_gap_eV": 2.52, "magnetic_order": "none"}, "structure": {"cell": {"a": 4.663, "b": 15.213, "c": 11.915}, "sites": [["Tl", "4c", 0, 0.2496, 0.25], ["Pb", "4a", 0, 0, 0], ["I", "4c", 0, 0.9192, 0.25], ["I", "8f", 0, 0.358, 0.5575]], "relaxed_in": "r²SCAN", "starting_structure": "a measured one from the Crystallography Open Database", "before_relaxation": {"space_group": "Cmcm", "cell": {"a": 4.625, "b": 14.885, "c": 11.857}, "sites": [["Tl", "4c", 0, 0.2489, 0.25], ["Pb", "4a", 0, 0, 0], ["I", "4c", 0, 0.9224, 0.25], ["I", "8f", 0, 0.3564, 0.5565]]}}, "measured": ["Measured at an unlisted temperature: a = 4.625 Å, b = 14.885 Å and c = 11.857 Å (Zeitschrift für Naturforschung B 32, 975, 1977; COD 7221381). The relaxed volume is 3.5% larger. In the measured cell, the relaxed fractional coordinates put every atom within 0.05 Å of its measured place."], "notes_on_the_results": {"notes": ["Relaxed TlPbI₃: space group Cmcm, 10 atoms in the primitive cell, 42.26 Å³ per atom, 6.23 g/cm³", "Neighbours: Tl has 8 I (2 at 3.48, 4 at 3.66 and 2 at 4.02 Å). Pb has 6 I (2 at 3.22 and 4 at 3.25 Å) [PbI₆ octahedron, angles 87 to 93°]. I1 has 2 Pb at 3.22 Å and 2 Tl at 3.48 Å. I2 has 2 Pb at 3.25 Å (92° apart) and 3 Tl (2 at 3.66 and 1 at 4.02 Å).", "Formation energy: −0.777 eV per atom, from hcp Tl (space group P6_3/mmc), fcc Pb (space group Fm-3m) and solid I₂ (space group Cmce).", "Magnetism: no moments survive from a start with parallel spins.", "Band gap (r²SCAN): 2.52 eV, direct, at the zone-boundary point k = (0, 1, 0). Spin–orbit coupling, which is left out, may narrow this gap. In our tests on 186 insulators with lead, pooled over methods from PBE and r²SCAN to hybrids and G₀W₀, it took 0.3 eV off the gap in the median, and up to 1.4. Here k is in the reciprocal axes of the conventional cell."]}, "run_times": {"this_calculation": ["ABINIT, r²SCAN single point (10 atoms, 12 k-points, spin-polarised, light settings): 3.3 min on 16 vCPUs (Intel Xeon).", "The learned potential PET-OMat, finite-difference Hessian to precondition DFT's relaxation, 2 runs (10 atoms): 8 to 9 s each on 4 vCPUs (Intel Xeon).", "ABINIT, r²SCAN relaxation, 2 runs (10 atoms): 16 min (81 k-points, 3 steps) and 18 min (12 k-points, 4 steps) on 16 vCPUs.", "ABINIT, r²SCAN single point with band energies (10 atoms, 24 k-points, bands at 55 k-points): 5.7 min on 16 vCPUs (Intel Xeon).", "Together these used 11 vCPU-hours."]}}